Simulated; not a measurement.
{"material": "amorphous Ta₀.₇In₀.₃O₂.₂ on 4H-SiC", "family": "amorphous insulators on GaN and silicon carbide", "design": {"channel": "4H-SiC", "host": "Ta", "guest": "In", "share": 0.3, "nitrogen": 0}, "what": "one periodic stack of amorphous Ta₀.₇In₀.₃O₂.₂ and 4H-SiC(0001), with two interfaces", "formula": "In9Ta21C120H24O78Si120", "method": "Quenched from the melt with the learned potential PET-MAD, and partly relaxed in r²SCAN with the channel's inner planes held. The barriers use this stack's line-up, HSE06 edges for the channel, and dielectric-dependent PBE0 edges for the vibrating glass. The channel is two mirrored halves, whose backs are capped with hydrogen and face each other across a gap.", "check_against_measurements": {"summary": "Barriers for holes were compared with 18 photoemission values from three groups, mostly of simple oxides on GaN. A change of insulator within one group's values was 0.63 eV off, against 1.03 eV for predicting no change, but among the metal oxides alone it was hardly better than predicting no change. Barriers for electrons failed the same check (1.6 eV off, no better than no change), and oxynitrides, the interface's own dipole and the other properties are unchecked.", "properties": {"barrier for holes": {"bar": "missed, with an error in a change of 0.63 eV, where 0.5 was allowed and predicting no change gives 1.03", "least_change_taken_as_resolved": "0.65 eV"}}, "failed": {"barrier for electrons": "an error in a change of 1.63 eV, against a bar of 0.50 and 1.60 for predicting no change"}}, "known_limit": "Against 12 measured cases on GaN and SiC, ten of this method's conduction edges were within about 0.8 eV, as often high as low. MgO's was about 3 eV too low, and that of an oxide of Al and Ti 1.5 eV too high. So a change in the barrier for electrons between insulators was no better than predicting none.", "caveats": ["By our own rule, a cell is partly crystallised if its cations' strongest Bragg peak is over half a perfect crystal's. Glassy ones have 0.15 to 0.4 of it, and some lie between.", "The hybrid's gaps of these glasses can miss those of real films by about 2 eV either way. Silica's is 9.9 eV against a measured 8.9 (Afanas'ev and Stesmans, 2000), and MgO's barriers on GaN are 2.3 eV for holes and 0.1 for electrons, against a measured 1.2 and 2.8 (Supardan and colleagues, 2019)."], "quench_ps": 13.8, "partly_crystallised": false, "strongest_bragg_peak_of_the_cations": 0.38, "barriers_ev": {"electrons": -0.121, "holes": 2.396}, "r2scan_gap_at_one_k_point_ev": 1.744, "largest_force_left_ev_angstrom": 0.078, "structure_from_learned_potential": {"lattice_angstrom": [[9.228, 5.328, 0.0], [-9.228, 5.328, 0.0], [0.0, 0.0, 45.945]], "sites_fractional": [["Si", 0.0001, 0.5009, 0.5971], ["Si", 0.1682, 0.8371, 0.5962], ["Si", 0.0011, 0.0028, 0.5965], ["Si", 0.1662, 0.3357, 0.5972], ["Si", 0.3329, 0.6688, 0.5977], ["Si", 0.3318, 0.1667, 0.5964], ["Si", 0.4991, 0.5011, 0.5959], ["Si", 0.6689, 0.8379, 0.5966], ["Si", 0.496, 0.997, 0.5988], ["Si", 0.6699, 0.3325, 0.5971], ["Si", 0.8362, 0.674, 0.5953], ["Si", 0.8349, 0.1704, 0.5976], ["C", 0.1663, 0.6685, 0.5834], ["C", 0.3343, 0.0022, 0.5826], ["C", 0.1665, 0.1684, 0.5828], ["C", 0.3334, 0.5025, 0.5831], ["C", 0.5005, 0.834, 0.5835], ["C", 0.5012, 0.3336, 0.5835], ["C", 0.6663, 0.6691, 0.5827], ["C", 0.8355, 0.0041, 0.5832], ["C", 0.6653, 0.1644, 0.5839], ["C", 0.834, 0.5033, 0.5831], ["C", 0.0024, 0.8376, 0.5822], ["C", 0.9999, 0.3351, 0.5828], ["Si", 0.1665, 0.6668, 0.5421], ["Si", 0.3338, 0.0005, 0.5419], ["Si", 0.1663, 0.1668, 0.5419], ["Si", 0.3332, 0.5007, 0.542], ["Si", 0.5, 0.8335, 0.5423], ["Si", 0.5002, 0.333, 0.542], ["Si", 0.6662, 0.667, 0.5417], ["Si", 0.8338, 0.0012, 0.542], ["Si", 0.6661, 0.1658, 0.5424], ["Si", 0.8335, 0.5005, 0.542], ["Si", 0.0007, 0.8342, 0.5414], ["Si", 0.9998, 0.3334, 0.542], ["C", 0.1667, 0.5, 0.5281], ["C", 0.3333, 0.8333, 0.5281], ["C", 0.1667, 1.0, 0.5281], ["C", 0.3333, 0.3333, 0.5281], ["C", 0.5, 0.6667, 0.5281], ["C", 0.5, 0.1667, 0.5281], ["C", 0.6667, 0.5, 0.5281], ["C", 0.8333, 0.8333, 0.5281], ["C", 0.6667, 1.0, 0.5281], ["C", 0.8333, 0.3333, 0.5281], ["C", 0.0, 0.6667, 0.5281], ["C", 0.0, 0.1667, 0.5281], ["Si", 0.1667, 0.5, 0.4869], ["Si", 0.3333, 0.8333, 0.4869], ["Si", 0.1667, 1.0, 0.4869], ["Si", 0.3333, 0.3333, 0.4869], ["Si", 0.5, 0.6667, 0.4869], ["Si", 0.5, 0.1667, 0.4869], ["Si", 0.6667, 0.5, 0.4869], ["Si", 0.8333, 0.8333, 0.4869], ["Si", 0.6667, 1.0, 0.4869], ["Si", 0.8333, 0.3333, 0.4869], ["Si", 0.0, 0.6667, 0.4869], ["Si", 0.0, 0.1667, 0.4869], ["C", 0.1667, 0.6667, 0.4731], ["C", 0.3333, 0.0, 0.4731], ["C", 0.1667, 0.1667, 0.4731], ["C", 0.3333, 0.5, 0.4731], ["C", 0.5, 0.8333, 0.4731], ["C", 0.5, 0.3333, 0.4731], ["C", 0.6667, 0.6667, 0.4731], ["C", 0.8333, 0.0, 0.4731], ["C", 0.6667, 0.1667, 0.4731], ["C", 0.8333, 0.5, 0.4731], ["C", 0.0, 0.8333, 0.4731], ["C", 0.0, 0.3333, 0.4731], ["Si", 0.1667, 0.6667, 0.432], ["Si", 0.3333, 0.0, 0.432], ["Si", 0.1667, 0.1667, 0.432], ["Si", 0.3333, 0.5, 0.432], ["Si", 0.5, 0.8333, 0.432], ["Si", 0.5, 0.3333, 0.432], ["Si", 0.6667, 0.6667, 0.432], ["Si", 0.8333, 0.0, 0.432], ["Si", 0.6667, 0.1667, 0.432], ["Si", 0.8333, 0.5, 0.432], ["Si", 0.0, 0.8333, 0.432], ["Si", 0.0, 0.3333, 0.432], ["C", 1.0, 0.5, 0.4185], ["C", 0.1667, 0.8333, 0.4185], ["C", 0.0, 0.0, 0.4185], ["C", 0.1667, 0.3333, 0.4185], ["C", 0.3333, 0.6667, 0.4185], ["C", 0.3333, 0.1667, 0.4185], ["C", 0.5, 0.5, 0.4185], ["C", 0.6667, 0.8333, 0.4185], ["C", 0.5, 1.0, 0.4185], ["C", 0.6667, 0.3333, 0.4185], ["C", 0.8333, 0.6667, 0.4185], ["C", 0.8333, 0.1667, 0.4185], ["Si", 1.0, 0.5, 0.3773], ["Si", 0.1667, 0.8333, 0.3773], ["Si", 0.0, 0.0, 0.3773], ["Si", 0.1667, 0.3333, 0.3773], ["Si", 0.3333, 0.6667, 0.3773], ["Si", 0.3333, 0.1667, 0.3773], ["Si", 0.5, 0.5, 0.3773], ["Si", 0.6667, 0.8333, 0.3773], ["Si", 0.5, 1.0, 0.3773], ["Si", 0.6667, 0.3333, 0.3773], ["Si", 0.8333, 0.6667, 0.3773], ["Si", 0.8333, 0.1667, 0.3773], ["C", 0.1667, 0.6667, 0.3635], ["C", 0.3333, 0.0, 0.3635], ["C", 0.1667, 0.1667, 0.3635], ["C", 0.3333, 0.5, 0.3635], ["C", 0.5, 0.8333, 0.3635], ["C", 0.5, 0.3333, 0.3635], ["C", 0.6667, 0.6667, 0.3635], ["C", 0.8333, 0.0, 0.3635], ["C", 0.6667, 0.1667, 0.3635], ["C", 0.8333, 0.5, 0.3635], ["C", 0.0, 0.8333, 0.3635], ["C", 0.0, 0.3333, 0.3635], ["H", 0.1667, 0.6667, 0.3402], ["H", 0.3333, 0.0, 0.3402], ["H", 0.1667, 0.1667, 0.3402], ["H", 0.3333, 0.5, 0.3402], ["H", 0.5, 0.8333, 0.3402], ["H", 0.5, 0.3333, 0.3402], ["H", 0.6667, 0.6667, 0.3402], ["H", 0.8333, 0.0, 0.3402], ["H", 0.6667, 0.1667, 0.3402], ["H", 0.8333, 0.5, 0.3402], ["H", 0.0, 0.8333, 0.3402], ["H", 0.0, 0.3333, 0.3402], ["Si", 0.9972, 0.4954, 0.9995], ["Si", 0.1599, 0.8309, 0.9984], ["Si", 0.9977, 0.9959, 0.9994], ["Si", 0.1681, 0.3386, 0.0017], ["Si", 0.3343, 0.669, 0.0009], ["Si", 0.3291, 0.1673, 0.9992], ["Si", 0.497, 0.5003, 0.0009], ["Si", 0.6634, 0.8335, 0.0008], ["Si", 0.5004, 0.9998, 0.0006], ["Si", 0.6641, 0.3319, 0.9997], ["Si", 0.8313, 0.6663, 0.0004], ["Si", 0.8359, 0.1672, 0.0009], ["C", 0.1643, 0.666, 0.0125], ["C", 0.3305, 0.9998, 0.012], ["C", 0.1634, 0.1666, 0.013], ["C", 0.3332, 0.5025, 0.0151], ["C", 0.4984, 0.834, 0.0149], ["C", 0.4965, 0.3319, 0.0133], ["C", 0.665, 0.6664, 0.0136], ["C", 0.833, 0.9988, 0.0135], ["C", 0.6674, 0.1668, 0.0136], ["C", 0.8319, 0.4993, 0.0133], ["C", 0.9973, 0.8319, 0.0143], ["C", 0.0001, 0.3335, 0.0149], ["Si", 0.166, 0.6667, 0.0542], ["Si", 0.3325, 0.9999, 0.0541], ["Si", 0.166, 0.1663, 0.0546], ["Si", 0.3334, 0.5006, 0.0554], ["Si", 0.4997, 0.8334, 0.0553], ["Si", 0.4991, 0.3328, 0.0546], ["Si", 0.6665, 0.6667, 0.0548], ["Si", 0.8335, 0.9997, 0.0547], ["Si", 0.667, 0.1667, 0.0547], ["Si", 0.8333, 0.5, 0.0545], ["Si", 0.9996, 0.833, 0.0548], ["Si", 0.0, 0.3336, 0.0553], ["C", 0.1667, 0.5, 0.0684], ["C", 0.3333, 0.8333, 0.0684], ["C", 0.1667, 1.0, 0.0684], ["C", 0.3333, 0.3333, 0.0684], ["C", 0.5, 0.6667, 0.0684], ["C", 0.5, 0.1667, 0.0684], ["C", 0.6667, 0.5, 0.0684], ["C", 0.8333, 0.8333, 0.0684], ["C", 0.6667, 1.0, 0.0684], ["C", 0.8333, 0.3333, 0.0684], ["C", 0.0, 0.6667, 0.0684], ["C", 0.0, 0.1667, 0.0684], ["Si", 0.1667, 0.5, 0.1096], ["Si", 0.3333, 0.8333, 0.1096], ["Si", 0.1667, 1.0, 0.1096], ["Si", 0.3333, 0.3333, 0.1096], ["Si", 0.5, 0.6667, 0.1096], ["Si", 0.5, 0.1667, 0.1096], ["Si", 0.6667, 0.5, 0.1096], ["Si", 0.8333, 0.8333, 0.1096], ["Si", 0.6667, 1.0, 0.1096], ["Si", 0.8333, 0.3333, 0.1096], ["Si", 0.0, 0.6667, 0.1096], ["Si", 0.0, 0.1667, 0.1096], ["C", 0.1667, 0.6667, 0.1233], ["C", 0.3333, 0.0, 0.1233], ["C", 0.1667, 0.1667, 0.1233], ["C", 0.3333, 0.5, 0.1233], ["C", 0.5, 0.8333, 0.1233], ["C", 0.5, 0.3333, 0.1233], ["C", 0.6667, 0.6667, 0.1233], ["C", 0.8333, 0.0, 0.1233], ["C", 0.6667, 0.1667, 0.1233], ["C", 0.8333, 0.5, 0.1233], ["C", 0.0, 0.8333, 0.1233], ["C", 0.0, 0.3333, 0.1233], ["Si", 0.1667, 0.6667, 0.1644], ["Si", 0.3333, 0.0, 0.1644], ["Si", 0.1667, 0.1667, 0.1644], ["Si", 0.3333, 0.5, 0.1644], ["Si", 0.5, 0.8333, 0.1644], ["Si", 0.5, 0.3333, 0.1644], ["Si", 0.6667, 0.6667, 0.1644], ["Si", 0.8333, 0.0, 0.1644], ["Si", 0.6667, 0.1667, 0.1644], ["Si", 0.8333, 0.5, 0.1644], ["Si", 0.0, 0.8333, 0.1644], ["Si", 0.0, 0.3333, 0.1644], ["C", 1.0, 0.5, 0.178], ["C", 0.1667, 0.8333, 0.178], ["C", 0.0, 0.0, 0.178], ["C", 0.1667, 0.3333, 0.178], ["C", 0.3333, 0.6667, 0.178], ["C", 0.3333, 0.1667, 0.178], ["C", 0.5, 0.5, 0.178], ["C", 0.6667, 0.8333, 0.178], ["C", 0.5, 1.0, 0.178], ["C", 0.6667, 0.3333, 0.178], ["C", 0.8333, 0.6667, 0.178], ["C", 0.8333, 0.1667, 0.178], ["Si", 1.0, 0.5, 0.2192], ["Si", 0.1667, 0.8333, 0.2192], ["Si", 0.0, 0.0, 0.2192], ["Si", 0.1667, 0.3333, 0.2192], ["Si", 0.3333, 0.6667, 0.2192], ["Si", 0.3333, 0.1667, 0.2192], ["Si", 0.5, 0.5, 0.2192], ["Si", 0.6667, 0.8333, 0.2192], ["Si", 0.5, 1.0, 0.2192], ["Si", 0.6667, 0.3333, 0.2192], ["Si", 0.8333, 0.6667, 0.2192], ["Si", 0.8333, 0.1667, 0.2192], ["C", 0.1667, 0.6667, 0.2329], ["C", 0.3333, 0.0, 0.2329], ["C", 0.1667, 0.1667, 0.2329], ["C", 0.3333, 0.5, 0.2329], ["C", 0.5, 0.8333, 0.2329], ["C", 0.5, 0.3333, 0.2329], ["C", 0.6667, 0.6667, 0.2329], ["C", 0.8333, 0.0, 0.2329], ["C", 0.6667, 0.1667, 0.2329], ["C", 0.8333, 0.5, 0.2329], ["C", 0.0, 0.8333, 0.2329], ["C", 0.0, 0.3333, 0.2329], ["H", 0.1667, 0.6667, 0.2562], ["H", 0.3333, 0.0, 0.2562], ["H", 0.1667, 0.1667, 0.2562], ["H", 0.3333, 0.5, 0.2562], ["H", 0.5, 0.8333, 0.2562], ["H", 0.5, 0.3333, 0.2562], ["H", 0.6667, 0.6667, 0.2562], ["H", 0.8333, 0.0, 0.2562], ["H", 0.6667, 0.1667, 0.2562], ["H", 0.8333, 0.5, 0.2562], ["H", 0.0, 0.8333, 0.2562], ["H", 0.0, 0.3333, 0.2562], ["O", 0.1515, 0.9654, 0.9129], ["Ta", 0.3357, 0.8163, 0.6623], ["O", 0.3948, 0.8942, 0.9131], ["Ta", 0.9781, 0.8188, 0.9369], ["O", 0.2588, 0.227, 0.7443], ["O", 0.355, 0.3695, 0.915], ["O", 0.5552, 0.8506, 0.8729], ["Ta", 0.8245, 0.8506, 0.6603], ["O", 0.4325, 0.7268, 0.7556], ["O", 0.7598, 0.905, 0.7755], ["O", 0.169, 0.6936, 0.6834], ["O", 0.292, 0.6061, 0.8498], ["O", 0.8471, 0.4967, 0.6811], ["O", 0.1756, 0.4933, 0.9194], ["Ta", 0.1935, 0.2155, 0.8227], ["O", 0.8837, 0.0886, 0.864], ["O", 0.9649, 0.8474, 0.735], ["O", 0.7374, 0.6424, 0.7891], ["Ta", 0.9991, 0.3125, 0.9382], ["O", 0.9926, 0.4872, 0.6325], ["O", 0.1787, 0.3627, 0.9658], ["O", 0.704, 0.0035, 0.9162], ["O", 0.1606, 0.7747, 0.8742], ["In", 0.8053, 0.9918, 0.8183], ["O", 0.821, 0.5039, 0.7348], ["O", 0.9583, 0.6491, 0.9175], ["In", 0.0674, 0.5689, 0.8917], ["O", 0.8321, 0.6697, 0.9643], ["O", 0.1645, 0.369, 0.8115], ["O", 0.6418, 0.4339, 0.9022], ["O", 0.8373, 0.6939, 0.6309], ["O", 0.3353, 0.1958, 0.8017], ["O", 0.3264, 0.4539, 0.6979], ["O", 0.8922, 0.356, 0.9125], ["O", 0.0225, 0.0511, 0.8167], ["O", 0.6602, 0.7351, 0.7337], ["O", 0.3091, 0.1695, 0.963], ["O", 0.5089, 0.9912, 0.9653], ["In", 0.0118, 0.6948, 0.7099], ["O", 0.176, 0.8532, 0.6318], ["O", 0.6533, 0.3255, 0.965], ["O", 0.3824, 0.1619, 0.8996], ["O", 0.3499, 0.6735, 0.9651], ["In", 0.7855, 0.459, 0.9346], ["O", 0.4799, 0.4798, 0.7662], ["O", 0.4731, 0.8194, 0.6871], ["O", 0.9652, 0.4725, 0.7946], ["O", 0.4932, 0.6896, 0.9185], ["Ta", 0.4236, 0.2854, 0.7639], ["Ta", 0.8854, 0.3381, 0.6611], ["O", 0.5463, 0.3762, 0.6862], ["Ta", 0.1771, 0.0015, 0.6604], ["Ta", 0.3579, 0.5277, 0.9379], ["O", 0.3159, 0.1619, 0.6324], ["Ta", 0.3081, 0.9497, 0.8854], ["O", 0.863, 0.1791, 0.9655], ["O", 0.7336, 0.8096, 0.8481], ["O", 0.5601, 0.2841, 0.8482], ["O", 0.6807, 0.0968, 0.8199], ["Ta", 0.5336, 0.1351, 0.8172], ["O", 0.5221, 0.7235, 0.8089], ["O", 0.7179, 0.2222, 0.6891], ["In", 0.4957, 0.6571, 0.7029], ["O", 0.9977, 0.9898, 0.6327], ["O", 0.8596, 0.8541, 0.9098], ["O", 0.652, 0.84, 0.9657], ["O", 0.4245, 0.9989, 0.7855], ["O", 0.9679, 0.13, 0.7406], ["O", 0.5401, 0.2491, 0.7379], ["O", 0.133, 0.8242, 0.9635], ["O", 0.9855, 0.468, 0.9643], ["O", 0.6077, 0.3036, 0.7918], ["In", 0.3285, 0.353, 0.6587], ["O", 0.9984, 0.8464, 0.6775], ["O", 0.4798, 0.5037, 0.9657], ["O", 0.8429, 0.186, 0.6334], ["O", 0.6938, 0.8529, 0.6321], ["O", 0.3276, 0.6778, 0.6331], ["Ta", 0.8556, 0.9322, 0.7348], ["O", 0.4012, 0.011, 0.8492], ["Ta", 0.6055, 0.6907, 0.7743], ["Ta", 0.5428, 0.88, 0.9371], ["O", 0.1683, 0.3379, 0.632], ["O", 0.4734, 0.9746, 0.6335], ["O", 0.0007, 0.4716, 0.8526], ["O", 0.0677, 0.1888, 0.9214], ["O", 0.8248, 0.9548, 0.6936], ["Ta", 0.2336, 0.1672, 0.9262], ["O", 0.3121, 0.9791, 0.6804], ["O", 0.013, 0.3367, 0.6868], ["O", 0.9982, 0.9772, 0.9639], ["O", 0.501, 0.4964, 0.6319], ["O", 0.5049, 0.5274, 0.862], ["Ta", 0.7679, 0.9254, 0.8832], ["O", 0.2643, 0.2411, 0.8596], ["O", 0.2303, 0.7045, 0.8027], ["O", 0.1807, 0.1572, 0.6817], ["In", 0.6868, 0.5099, 0.6528], ["Ta", 0.115, 0.5156, 0.8204], ["Ta", 0.6786, 0.3511, 0.7079], ["O", 0.6882, 0.3367, 0.6325], ["Ta", 0.3223, 0.8056, 0.7693], ["O", 0.6802, 0.6772, 0.6778], ["Ta", 0.4922, 0.6876, 0.8491], ["In", 0.1319, 0.2701, 0.7134], ["O", 0.1752, 0.7636, 0.7445], ["Ta", 0.491, 0.3524, 0.8771], ["In", 0.7988, 0.4925, 0.7796]]}, "structure_after_r2scan": {"lattice_angstrom": [[9.228, 5.328, 0.0], [-9.228, 5.328, 0.0], [0.0, 0.0, 45.945]], "sites_fractional": [["Si", 0.0006, 0.4997, 0.5967], ["Si", 0.1687, 0.8359, 0.5957], ["Si", 0.0014, 0.0014, 0.596], ["Si", 0.1665, 0.3345, 0.5967], ["Si", 0.3336, 0.6674, 0.5971], ["Si", 0.3322, 0.1655, 0.5959], ["Si", 0.4997, 0.5001, 0.5957], ["Si", 0.6694, 0.8366, 0.5962], ["Si", 0.4968, 0.9961, 0.5982], ["Si", 0.6702, 0.3313, 0.5967], ["Si", 0.8366, 0.6725, 0.5951], ["Si", 0.8352, 0.1693, 0.5969], ["C", 0.1668, 0.6674, 0.5833], ["C", 0.3349, 0.0012, 0.5825], ["C", 0.1668, 0.1674, 0.5826], ["C", 0.334, 0.5014, 0.583], ["C", 0.5013, 0.8331, 0.5833], ["C", 0.5017, 0.3326, 0.5834], ["C", 0.6668, 0.668, 0.5827], ["C", 0.8357, 0.003, 0.5831], ["C", 0.6656, 0.1635, 0.5837], ["C", 0.8345, 0.5024, 0.5831], ["C", 0.0026, 0.8362, 0.5821], ["C", 0.0003, 0.3342, 0.5826], ["Si", 0.1665, 0.6665, 0.542], ["Si", 0.3339, 0.0004, 0.5417], ["Si", 0.1662, 0.1665, 0.5417], ["Si", 0.3334, 0.5005, 0.5419], ["Si", 0.5002, 0.8333, 0.5421], ["Si", 0.5003, 0.3327, 0.5419], ["Si", 0.6661, 0.6668, 0.5416], ["Si", 0.8339, 0.001, 0.5418], ["Si", 0.666, 0.1655, 0.5422], ["Si", 0.8336, 0.5004, 0.5419], ["Si", 0.0007, 0.8339, 0.5413], ["Si", 1.0, 0.3333, 0.5418], ["C", 0.1667, 0.5, 0.5281], ["C", 0.3333, 0.8333, 0.5281], ["C", 0.1667, 1.0, 0.5281], ["C", 0.3333, 0.3333, 0.5281], ["C", 0.5, 0.6667, 0.5281], ["C", 0.5, 0.1667, 0.5281], ["C", 0.6667, 0.5, 0.5281], ["C", 0.8333, 0.8333, 0.5281], ["C", 0.6667, 1.0, 0.5281], ["C", 0.8333, 0.3333, 0.5281], ["C", 0.0, 0.6667, 0.5281], ["C", 0.0, 0.1667, 0.5281], ["Si", 0.1667, 0.5, 0.4869], ["Si", 0.3333, 0.8333, 0.4869], ["Si", 0.1667, 1.0, 0.4869], ["Si", 0.3333, 0.3333, 0.4869], ["Si", 0.5, 0.6667, 0.4869], ["Si", 0.5, 0.1667, 0.4869], ["Si", 0.6667, 0.5, 0.4869], ["Si", 0.8333, 0.8333, 0.4869], ["Si", 0.6667, 1.0, 0.4869], ["Si", 0.8333, 0.3333, 0.4869], ["Si", 0.0, 0.6667, 0.4869], ["Si", 0.0, 0.1667, 0.4869], ["C", 0.1667, 0.6667, 0.4731], ["C", 0.3333, 0.0, 0.4731], ["C", 0.1667, 0.1667, 0.4731], ["C", 0.3333, 0.5, 0.4731], ["C", 0.5, 0.8333, 0.4731], ["C", 0.5, 0.3333, 0.4731], ["C", 0.6667, 0.6667, 0.4731], ["C", 0.8333, 0.0, 0.4731], ["C", 0.6667, 0.1667, 0.4731], ["C", 0.8333, 0.5, 0.4731], ["C", 0.0, 0.8333, 0.4731], ["C", 0.0, 0.3333, 0.4731], ["Si", 0.1667, 0.6667, 0.432], ["Si", 0.3333, 0.0, 0.432], ["Si", 0.1667, 0.1667, 0.432], ["Si", 0.3333, 0.5, 0.432], ["Si", 0.5, 0.8333, 0.432], ["Si", 0.5, 0.3333, 0.432], ["Si", 0.6667, 0.6667, 0.432], ["Si", 0.8333, 0.0, 0.432], ["Si", 0.6667, 0.1667, 0.432], ["Si", 0.8333, 0.5, 0.432], ["Si", 0.0, 0.8333, 0.432], ["Si", 0.0, 0.3333, 0.432], ["C", 1.0, 0.5, 0.4185], ["C", 0.1667, 0.8333, 0.4185], ["C", 0.0, 0.0, 0.4185], ["C", 0.1667, 0.3333, 0.4185], ["C", 0.3333, 0.6667, 0.4185], ["C", 0.3333, 0.1667, 0.4185], ["C", 0.5, 0.5, 0.4185], ["C", 0.6667, 0.8333, 0.4185], ["C", 0.5, 1.0, 0.4185], ["C", 0.6667, 0.3333, 0.4185], ["C", 0.8333, 0.6667, 0.4185], ["C", 0.8333, 0.1667, 0.4185], ["Si", 1.0, 0.5, 0.3773], ["Si", 0.1667, 0.8333, 0.3773], ["Si", 0.0, 0.0, 0.3773], ["Si", 0.1667, 0.3333, 0.3773], ["Si", 0.3333, 0.6667, 0.3773], ["Si", 0.3333, 0.1667, 0.3773], ["Si", 0.5, 0.5, 0.3773], ["Si", 0.6667, 0.8333, 0.3773], ["Si", 0.5, 1.0, 0.3773], ["Si", 0.6667, 0.3333, 0.3773], ["Si", 0.8333, 0.6667, 0.3773], ["Si", 0.8333, 0.1667, 0.3773], ["C", 0.1667, 0.6667, 0.3635], ["C", 0.3333, 0.0, 0.3635], ["C", 0.1667, 0.1667, 0.3635], ["C", 0.3333, 0.5, 0.3635], ["C", 0.5, 0.8333, 0.3635], ["C", 0.5, 0.3333, 0.3635], ["C", 0.6667, 0.6667, 0.3635], ["C", 0.8333, 0.0, 0.3635], ["C", 0.6667, 0.1667, 0.3635], ["C", 0.8333, 0.5, 0.3635], ["C", 0.0, 0.8333, 0.3635], ["C", 0.0, 0.3333, 0.3635], ["H", 0.1667, 0.6667, 0.3402], ["H", 0.3333, 0.0, 0.3402], ["H", 0.1667, 0.1667, 0.3402], ["H", 0.3333, 0.5, 0.3402], ["H", 0.5, 0.8333, 0.3402], ["H", 0.5, 0.3333, 0.3402], ["H", 0.6667, 0.6667, 0.3402], ["H", 0.8333, 0.0, 0.3402], ["H", 0.6667, 0.1667, 0.3402], ["H", 0.8333, 0.5, 0.3402], ["H", 0.0, 0.8333, 0.3402], ["H", 0.0, 0.3333, 0.3402], ["Si", 0.9974, 0.4946, 0.9994], ["Si", 0.1606, 0.8302, 0.9984], ["Si", 0.9978, 0.995, 0.9995], ["Si", 0.1683, 0.3376, 0.0016], ["Si", 0.3349, 0.6686, 0.0007], ["Si", 0.3297, 0.1667, 0.9993], ["Si", 0.4974, 0.4994, 0.0009], ["Si", 0.6641, 0.8327, 0.0008], ["Si", 0.5007, 0.9993, 0.0005], ["Si", 0.6639, 0.3308, 0.9996], ["Si", 0.8312, 0.6652, 0.0004], ["Si", 0.8358, 0.1661, 0.0008], ["C", 0.1649, 0.6652, 0.0122], ["C", 0.3309, 0.9992, 0.0118], ["C", 0.1638, 0.166, 0.0128], ["C", 0.3335, 0.5019, 0.0148], ["C", 0.4988, 0.8334, 0.0148], ["C", 0.4969, 0.3314, 0.0132], ["C", 0.6653, 0.6657, 0.0135], ["C", 0.8332, 0.9982, 0.0134], ["C", 0.6675, 0.166, 0.0134], ["C", 0.8321, 0.4985, 0.0131], ["C", 0.9977, 0.8311, 0.0142], ["C", 0.0003, 0.3327, 0.0146], ["Si", 0.166, 0.6664, 0.0542], ["Si", 0.3326, 0.9997, 0.0541], ["Si", 0.1658, 0.1662, 0.0546], ["Si", 0.3333, 0.5005, 0.0553], ["Si", 0.4997, 0.8332, 0.0552], ["Si", 0.4992, 0.3326, 0.0546], ["Si", 0.6665, 0.6665, 0.0548], ["Si", 0.8335, 0.9996, 0.0547], ["Si", 0.667, 0.1665, 0.0547], ["Si", 0.8334, 0.4998, 0.0545], ["Si", 0.9995, 0.8328, 0.0548], ["Si", 0.0, 0.3334, 0.0552], ["C", 0.1667, 0.5, 0.0684], ["C", 0.3333, 0.8333, 0.0684], ["C", 0.1667, 1.0, 0.0684], ["C", 0.3333, 0.3333, 0.0684], ["C", 0.5, 0.6667, 0.0684], ["C", 0.5, 0.1667, 0.0684], ["C", 0.6667, 0.5, 0.0684], ["C", 0.8333, 0.8333, 0.0684], ["C", 0.6667, 1.0, 0.0684], ["C", 0.8333, 0.3333, 0.0684], ["C", 0.0, 0.6667, 0.0684], ["C", 0.0, 0.1667, 0.0684], ["Si", 0.1667, 0.5, 0.1096], ["Si", 0.3333, 0.8333, 0.1096], ["Si", 0.1667, 1.0, 0.1096], ["Si", 0.3333, 0.3333, 0.1096], ["Si", 0.5, 0.6667, 0.1096], ["Si", 0.5, 0.1667, 0.1096], ["Si", 0.6667, 0.5, 0.1096], ["Si", 0.8333, 0.8333, 0.1096], ["Si", 0.6667, 1.0, 0.1096], ["Si", 0.8333, 0.3333, 0.1096], ["Si", 0.0, 0.6667, 0.1096], ["Si", 0.0, 0.1667, 0.1096], ["C", 0.1667, 0.6667, 0.1233], ["C", 0.3333, 0.0, 0.1233], ["C", 0.1667, 0.1667, 0.1233], ["C", 0.3333, 0.5, 0.1233], ["C", 0.5, 0.8333, 0.1233], ["C", 0.5, 0.3333, 0.1233], ["C", 0.6667, 0.6667, 0.1233], ["C", 0.8333, 0.0, 0.1233], ["C", 0.6667, 0.1667, 0.1233], ["C", 0.8333, 0.5, 0.1233], ["C", 0.0, 0.8333, 0.1233], ["C", 0.0, 0.3333, 0.1233], ["Si", 0.1667, 0.6667, 0.1644], ["Si", 0.3333, 0.0, 0.1644], ["Si", 0.1667, 0.1667, 0.1644], ["Si", 0.3333, 0.5, 0.1644], ["Si", 0.5, 0.8333, 0.1644], ["Si", 0.5, 0.3333, 0.1644], ["Si", 0.6667, 0.6667, 0.1644], ["Si", 0.8333, 0.0, 0.1644], ["Si", 0.6667, 0.1667, 0.1644], ["Si", 0.8333, 0.5, 0.1644], ["Si", 0.0, 0.8333, 0.1644], ["Si", 0.0, 0.3333, 0.1644], ["C", 1.0, 0.5, 0.178], ["C", 0.1667, 0.8333, 0.178], ["C", 0.0, 0.0, 0.178], ["C", 0.1667, 0.3333, 0.178], ["C", 0.3333, 0.6667, 0.178], ["C", 0.3333, 0.1667, 0.178], ["C", 0.5, 0.5, 0.178], ["C", 0.6667, 0.8333, 0.178], ["C", 0.5, 1.0, 0.178], ["C", 0.6667, 0.3333, 0.178], ["C", 0.8333, 0.6667, 0.178], ["C", 0.8333, 0.1667, 0.178], ["Si", 1.0, 0.5, 0.2192], ["Si", 0.1667, 0.8333, 0.2192], ["Si", 0.0, 0.0, 0.2192], ["Si", 0.1667, 0.3333, 0.2192], ["Si", 0.3333, 0.6667, 0.2192], ["Si", 0.3333, 0.1667, 0.2192], ["Si", 0.5, 0.5, 0.2192], ["Si", 0.6667, 0.8333, 0.2192], ["Si", 0.5, 1.0, 0.2192], ["Si", 0.6667, 0.3333, 0.2192], ["Si", 0.8333, 0.6667, 0.2192], ["Si", 0.8333, 0.1667, 0.2192], ["C", 0.1667, 0.6667, 0.2329], ["C", 0.3333, 0.0, 0.2329], ["C", 0.1667, 0.1667, 0.2329], ["C", 0.3333, 0.5, 0.2329], ["C", 0.5, 0.8333, 0.2329], ["C", 0.5, 0.3333, 0.2329], ["C", 0.6667, 0.6667, 0.2329], ["C", 0.8333, 0.0, 0.2329], ["C", 0.6667, 0.1667, 0.2329], ["C", 0.8333, 0.5, 0.2329], ["C", 0.0, 0.8333, 0.2329], ["C", 0.0, 0.3333, 0.2329], ["H", 0.1667, 0.6667, 0.2562], ["H", 0.3333, 0.0, 0.2562], ["H", 0.1667, 0.1667, 0.2562], ["H", 0.3333, 0.5, 0.2562], ["H", 0.5, 0.8333, 0.2562], ["H", 0.5, 0.3333, 0.2562], ["H", 0.6667, 0.6667, 0.2562], ["H", 0.8333, 0.0, 0.2562], ["H", 0.6667, 0.1667, 0.2562], ["H", 0.8333, 0.5, 0.2562], ["H", 0.0, 0.8333, 0.2562], ["H", 0.0, 0.3333, 0.2562], ["O", 0.152, 0.9629, 0.9127], ["Ta", 0.3411, 0.8146, 0.6615], ["O", 0.3933, 0.8852, 0.9124], ["Ta", 0.9795, 0.8165, 0.9374], ["O", 0.2646, 0.2227, 0.743], ["O", 0.3576, 0.3674, 0.9148], ["O", 0.5584, 0.8499, 0.8716], ["Ta", 0.8276, 0.8489, 0.6595], ["O", 0.4356, 0.7234, 0.7557], ["O", 0.7625, 0.9007, 0.7757], ["O", 0.1736, 0.693, 0.6829], ["O", 0.2935, 0.6016, 0.8496], ["O", 0.8496, 0.4939, 0.6811], ["O", 0.1778, 0.4904, 0.9189], ["Ta", 0.1914, 0.2055, 0.8238], ["O", 0.8848, 0.0835, 0.864], ["O", 0.9703, 0.8472, 0.7344], ["O", 0.7408, 0.6384, 0.7888], ["Ta", 0.9991, 0.3095, 0.9382], ["O", 0.9929, 0.4857, 0.6322], ["O", 0.18, 0.3635, 0.9655], ["O", 0.7004, 0.9974, 0.916], ["O", 0.1595, 0.7722, 0.8735], ["In", 0.8069, 0.9843, 0.8188], ["O", 0.8245, 0.5013, 0.735], ["O", 0.9597, 0.648, 0.9174], ["In", 0.0693, 0.5678, 0.8918], ["O", 0.8323, 0.6676, 0.9642], ["O", 0.1625, 0.3593, 0.8124], ["O", 0.6473, 0.4309, 0.9019], ["O", 0.8376, 0.6909, 0.6308], ["O", 0.3344, 0.1944, 0.8016], ["O", 0.328, 0.4533, 0.6971], ["O", 0.8947, 0.3543, 0.912], ["O", 0.0224, 0.0395, 0.8174], ["O", 0.6651, 0.7331, 0.7338], ["O", 0.3108, 0.1688, 0.9629], ["O", 0.509, 0.9899, 0.965], ["In", 0.0151, 0.6922, 0.7091], ["O", 0.1776, 0.8519, 0.6314], ["O", 0.6528, 0.3229, 0.9647], ["O", 0.3855, 0.1574, 0.9001], ["O", 0.3529, 0.6743, 0.9645], ["In", 0.789, 0.4578, 0.9353], ["O", 0.4835, 0.4765, 0.7654], ["O", 0.4788, 0.8156, 0.6861], ["O", 0.9656, 0.4625, 0.7945], ["O", 0.4939, 0.6859, 0.9178], ["Ta", 0.4254, 0.2807, 0.7638], ["Ta", 0.8873, 0.335, 0.6603], ["O", 0.5489, 0.374, 0.6866], ["Ta", 0.1812, 0.9995, 0.6599], ["Ta", 0.3594, 0.5254, 0.938], ["O", 0.3168, 0.1599, 0.632], ["Ta", 0.3075, 0.9449, 0.8856], ["O", 0.8626, 0.1765, 0.9651], ["O", 0.7358, 0.8028, 0.8487], ["O", 0.5609, 0.2797, 0.8482], ["O", 0.6818, 0.0897, 0.8196], ["Ta", 0.5351, 0.1288, 0.8176], ["O", 0.5233, 0.7163, 0.8091], ["O", 0.7193, 0.2203, 0.6885], ["In", 0.502, 0.6535, 0.7022], ["O", 0.9982, 0.9875, 0.6324], ["O", 0.8606, 0.8505, 0.91], ["O", 0.6538, 0.8373, 0.9655], ["O", 0.4246, 0.9944, 0.7859], ["O", 0.9714, 0.1288, 0.7402], ["O", 0.5434, 0.2444, 0.7383], ["O", 0.1356, 0.8234, 0.9632], ["O", 0.9857, 0.4671, 0.9639], ["O", 0.6091, 0.2968, 0.7921], ["In", 0.3271, 0.3507, 0.6577], ["O", 0.0023, 0.8436, 0.6768], ["O", 0.4814, 0.5021, 0.9655], ["O", 0.8428, 0.1832, 0.6329], ["O", 0.6951, 0.8501, 0.6319], ["O", 0.329, 0.6756, 0.6326], ["Ta", 0.8604, 0.9307, 0.7346], ["O", 0.4019, 0.0062, 0.8492], ["Ta", 0.6085, 0.6864, 0.7742], ["Ta", 0.541, 0.8748, 0.9377], ["O", 0.1669, 0.3357, 0.6315], ["O", 0.4751, 0.9726, 0.6331], ["O", 0.0006, 0.4685, 0.8528], ["O", 0.0701, 0.188, 0.921], ["O", 0.8281, 0.9507, 0.6936], ["Ta", 0.2358, 0.165, 0.9262], ["O", 0.3175, 0.9784, 0.6797], ["O", 0.0148, 0.3316, 0.686], ["O", 0.9984, 0.9753, 0.9637], ["O", 0.5024, 0.4947, 0.6317], ["O", 0.5044, 0.5195, 0.8616], ["Ta", 0.7685, 0.9207, 0.8835], ["O", 0.2652, 0.2305, 0.8605], ["O", 0.2291, 0.6945, 0.8023], ["O", 0.1827, 0.1555, 0.6811], ["In", 0.6873, 0.5058, 0.6527], ["Ta", 0.1147, 0.5076, 0.8208], ["Ta", 0.6811, 0.3478, 0.708], ["O", 0.6885, 0.3341, 0.6322], ["Ta", 0.3241, 0.8006, 0.7695], ["O", 0.6849, 0.6745, 0.6775], ["Ta", 0.4934, 0.682, 0.8493], ["In", 0.1355, 0.2686, 0.7128], ["O", 0.1805, 0.7603, 0.7441], ["Ta", 0.4938, 0.3476, 0.8777], ["In", 0.8004, 0.4865, 0.7797]]}, "definitions": "The barrier for holes is the channel's valence edge less the insulator's, and that for electrons is the insulator's conduction edge less the channel's. By our own rule, the glass's valence edge passes over one filled level for every 20 anions, which in oxides usually puts it 0.2 to 0.7 eV under the highest, and with nitrogen can put it further. Its conduction edge passes over up to as many empty levels that are spread over fewer than ten atoms.", "run_times": ["r²SCAN and HSE06 on the channel's crystal (8 atoms): 8 s on 16 vCPUs (Intel Xeon).", "melt, quench and vibrations of the glass with PET-MAD, 6 runs (96 atoms): 2,368 to 2,606 s each on 4 vCPUs (AMD EPYC).", "r²SCAN relaxation of the glass in the DFT code, 6 runs (96 atoms): 243 to 528 s each on 16 vCPUs (AMD EPYC).", "levels of the glass in the DFT code, once with HSE06 and twice with dielectric-dependent PBE0, 6 runs (96 atoms): 219 to 619 s each on 16 vCPUs (AMD EPYC, Intel Xeon).", "melt and quench of the insulator on the channel with PET-MAD, 10 runs (276 atoms): 1,402 to 4,971 s each on 16 vCPUs (AMD EPYC, Intel Xeon).", "r²SCAN relaxation of the stack in the DFT code, 10 runs (372 atoms): 168 to 1,017 s each on 16 vCPUs (AMD EPYC, Intel Xeon)."]}